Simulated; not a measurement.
{"formula": "CaAg2ZnIn", "space_group": "Imm2", "property": "relaxed structure and formation energy", "method": {"name": "r²SCAN", "program": "dft", "known_error": "On alloys and other crystals with few anions or none in our tests, it missed measured formation enthalpies by 0.05 eV per atom and volumes by 1.5% on average. Its competing phases and elements may have used any of our builds. Put on one zero, their energies agreed within 0.13 meV per atom in nine of ten, but about one magnetic run in fifty ended in another state."}, "notes": ["A learned potential took the relaxation's first steps, and DFT finished it. No distortion of lower symmetry was looked for, except any that an order of spins or orbitals brings, so the crystal may be unstable against one.", "The hull is built from a list of measured and predicted phases of these elements, in the same method. Most of those were relaxed by a learned potential and then loosely by DFT, which in a few left the potential's cell as it was.", "In our tests the cohesive energies of 22 transition metals missed by 0.4 eV per atom on average, and a compound carries its elements' errors in proportion.", "The states at the Fermi level are averaged over about 0.1 eV.", "A label such as Ag1 counts that element's sites, in the structure's order.", "The formation energy is relative to fcc Ca, fcc Ag, hcp Zn and tetragonal In.", "Our list of phases has no other structure of this formula, so none was compared."], "structure": {"cell": {"a": 3.972, "b": 4.486, "c": 12.224}, "sites": [["Ca", "2a", 0, 0, 0], ["Ag", "2a", 0, 0, 0.392], ["Ag", "2b", 0, 0.5, 0.7197], ["Zn", "2a", 0, 0, 0.5991], ["In", "2b", 0, 0.5, 0.2538]], "relaxed_in": "r²SCAN", "before_relaxation": {"source": "a calculated one from the Alexandria database", "space_group": "Imm2", "cell": {"a": 3.827, "b": 4.577, "c": 12.678}, "sites": [["Ca", "2a", 0, 0, 0], ["Ag", "2a", 0, 0, 0.3941], ["Ag", "2b", 0, 0.5, 0.7156], ["Zn", "2a", 0, 0, 0.597], ["In", "2b", 0, 0.5, 0.259]]}}, "values": {"formation_energy_eV_per_atom": -0.245, "energy_above_hull_meV_per_atom": 68, "cohesive_energy_eV_per_atom": 2.58, "band_gap_eV": 0.0, "states_at_fermi_level_per_eV_per_atom": 0.39, "unenhanced_sommerfeld_coefficient_mJ_per_K2_per_mol_of_atoms": 0.93, "density_g_per_cm3": 6.65, "volume_Å3_per_atom": 21.78, "magnetic_order": "none", "dimensions_of_bonding": 3, "is_polar": true, "nearest_neighbours_Å": {"Ag–Zn": 2.53, "Zn–In": 2.74, "Ca–Zn": 3.23}, "neighbours": {"Ca": "4 Zn at 3.23 Å, 6 Ag (4 at 3.27 and 2 at 3.34 Å) and 2 In at 3.61 Å", "Ag1": "1 Zn at 2.53 Å, 2 In at 2.81 Å, 2 Ag at 2.90 Å and 4 Ca at 3.27 Å", "Ag2": "2 Zn at 2.68 Å, 2 Ag at 2.90 Å, 4 In at 3.02 Å and 2 Ca at 3.34 Å", "Zn": "3 Ag (1 at 2.53 and 2 at 2.68 Å), 2 In at 2.74 Å and 4 Ca at 3.23 Å", "In": "2 Zn at 2.74 Å, 6 Ag (2 at 2.81 and 4 at 3.02 Å) and 2 Ca at 3.61 Å"}, "shortest_distances_of_other_pairs_Å": {"Ca–Ca": 3.97, "Zn–Zn": 3.97, "In–In": 3.97}, "lowest_mixture_of_other_formulas": [{"formula": "CaAg8Zn4", "space_group": "I4/mmm", "share_of_atoms": 0.433, "formation_energy_eV_per_atom": -0.14, "structure_is_from": "OQMD"}, {"formula": "CaAgIn", "space_group": "Pnma", "share_of_atoms": 0.267, "formation_energy_eV_per_atom": -0.455, "structure_is_by_analogy": true}, {"formula": "CaIn2", "space_group": "P6_3/mmc", "share_of_atoms": 0.167, "formation_energy_eV_per_atom": -0.594, "structure_is_from": "the Materials Project"}, {"formula": "CaAg2Zn3", "space_group": "P6/mmm", "share_of_atoms": 0.133, "formation_energy_eV_per_atom": -0.238, "structure_is_from": "Alexandria"}], "energy_above_that_mixture_meV_per_atom": 68}, "notes_on_the_results": {"notes": ["No lower state came from starting with parallel spins."]}, "run_times": {"relaxation_and_ground_state": ["The learned potential PET-MAD, first guess at the structure, which DFT may not use (5 atoms): 10 s on 4 vCPUs (Intel Xeon).", "r²SCAN single point, 5 runs (5 atoms): from 9 s (288 k-points, light settings) to 18 s (784 k-points) on 4 vCPUs (AMD EPYC), summing to 63 s.", "r²SCAN relaxation (5 atoms, 392 k-points, 8 steps): 29 s on 4 vCPUs (AMD EPYC).", "r²SCAN relaxation (5 atoms, 784 k-points, 4 steps): 13 s on 16 vCPUs (AMD EPYC).", "r²SCAN single point with band energies (5 atoms, 400 k-points, bands at 306 k-points): 32 s on 4 vCPUs (AMD EPYC).", "Together these used 12 vCPU-minutes."]}}